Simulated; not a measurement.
{"property": "hyperfine couplings of a paramagnetic defect, as ESR and ENDOR would see them", "host": "cubic BN", "formula": "BN", "defect": "Mg on a site of B next to an interstitial H", "symbol": "Mg_B–H_i", "charge": -1, "spin_S": "1/2", "method": "Every coupling is calculated by DFT, and not measured, in the plane-wave PAW program VASP 6.6.1 (a patched build), with the tensors as in Szász, Hornos, Marsman and Gali (Phys. Rev. B 88, 075202). Each is under its method's name: the screened hybrid HSE06; DD-PBE0, an unscreened hybrid with a share of 1/ε∞ = 0.224 of exact exchange (with ε∞ from r²SCAN in our DFT code); the meta-GGA r²SCAN; or the GGA PBEsol. With less exact exchange a trapped carrier tends to spread further. The cell has 216 sites, on r²SCAN's lattice from our DFT code, with the Γ point alone, a cutoff of 405 eV and the PAW files B, H, Mg_pv and N. The starting structure and the spin came from an earlier search over sites, shapes and spins, in r²SCAN and HSE06 in our DFT code. HSE06 relaxed it at that spin, aiming at forces under 0.05 eV/Å. Each method was then made self-consistent at that one structure and spin, from HSE06's orbitals. The contact term includes VASP's perturbative term for the core's polarisation at B and N, which VASP finds with a GGA's potential in every method. It leaves out the frozen core's polarisation at Mg. The calculation is scalar-relativistic, with no spin–orbit coupling, and so has no g shift and no orbital term. It has no vibrations either. Nuclear spins, moments and abundances are from EasySpin's table, after Stone (IAEA INDC(NDS)-0658 and 0650).", "lab_check": "For nuclei other than transition-metal guests' own, the method passed its check against 73 measured couplings of 45 centres: HSE06's median error in a coupling's size was 7%, with 65 within 30%. DD-PBE0's was 7%, r²SCAN's 10% and PBEsol's 19%. HSE06's median error in 16 measured quadrupole couplings' sizes was 8%, and 58 of 71 centres had the point group of their source's model. Signs weren't checked, and many of the measured values were read from abstracts or from others' tables. Another 8 measured centres have no finished calculation.", "known_error": "In tests in HSE06 on a few centres, the largest coupling of the atom with the most spin changed by up to 7% in a cell twice as large (5 centres, in SiC, AlN, Si₃N₄ and HfO₂), by up to 3% with a higher cutoff and finer grids (9 centres), and by under 1% when relaxed further (10). In the first two of those tests, weaker couplings changed by up to 11% and 6%. All of those were at the Γ point. For five more centres in smaller cells of InGaZnO₄, In₂O₃ and ZnO, three of them at a mean-value point, the higher cutoff and finer grids changed none by over 4%. In narrower gaps the spin reaches further, and the errors are larger: for Se⁺ in Si, in PBEsol, 512 sites on a mesh changed the nearest Si's coupling by about 20%, and a weaker one by over a factor of two. Each PAW file was tested on a few small radicals or free ions, against all-electron X2C in PySCF in the same functional, with the coupling's operator by our own code. Each isotope below has VASP's error in a for the worst test with s-like spin, and for the worst with pure p or d spin, whose a comes from polarisation alone, where there was such a test. Those errors are percentages of the all-electron HSE06 value, and a positive one lies on the side away from zero. With p or d spin, much of r²SCAN's and PBEsol's difference from HSE06 in a is this error in the core's treatment, so b and the atoms' spins compare the functionals more fairly. The field gradients weren't tested in that way. Quadrupole couplings of B, Zn, Ga, Ge and In may be somewhat off. Searching 61 defects again, with three times the random moves, found a lower state at 7 of their 183 stable charges (4%).", "definitions": "Couplings are for H = S·A·I, with the state's whole spin S, and include the sign of the isotope's magnetic moment. The isotropic part a is the contact term. The axial part b is half of the dipolar principal value of largest size, so an axial tensor has a + 2b along its axis and a − b across it. At g = 2, 28.0 MHz splits a line by 1 mT. Vzz is the electric field gradient's principal value of largest size, and η is |Vxx − Vyy|/|Vzz|. In the methods other than HSE06, b and Vzz are from the principal values whose axes lie nearest to HSE06's. An atom's spin is the net spin, in electrons, of all the space that is nearer to it than to any other atom, so a vacancy's is shared among its neighbours. The parts by angular momentum are those within its PAW sphere, which misses much of a diffuse orbital and can take in some of a neighbour's. Places are in Å from the defect's middle. They and the axes are in the Cartesian frame of the primitive cell below. A small v is a vacancy.", "notes": ["In the search this charge was never the lowest, at any Fermi level in the gap, so it would be seen only out of equilibrium, as after light or irradiation."], "structure_in_HSE06": {"in_words": "One Mg lies on a 4-fold site of B, with 1 H at 1.67 Å and 4 N at 1.80 to 1.85 Å. One H lies between the sites, with 3 B at 1.61 Å, 1 Mg at 1.67 Å and 3 N at 1.83 Å. Those two atoms are 1.67 Å apart.", "atoms_as_element_x_y_z_spin": ["Mg -0.48 -0.48 0.48 0.02", "H 0.48 0.48 -0.48 0.51", "B 1.39 1.39 0.48 0.00", "B -0.48 1.39 -1.39 0.00", "B 1.39 -0.48 -1.39 0.00", "N -1.52 -1.52 1.52 0.00", "N 0.46 2.31 -0.46 0.05", "N 2.31 0.46 -0.46 0.05", "N 0.46 0.46 -2.31 0.05", "N 0.61 -1.51 -0.61 0.05", "N 0.61 0.61 1.51 0.05", "N -1.51 0.61 -0.61 0.05"]}, "spin_on_all_atoms_by_element": {"HSE06": {"B": 0.1, "H": 0.51, "Mg": 0.01, "N": 0.37}, "DD-PBE0": {"B": 0.1, "H": 0.51, "Mg": 0.02, "N": 0.37}, "r²SCAN": {"B": 0.1, "H": 0.5, "Mg": 0.01, "N": 0.38}, "PBEsol": {"B": 0.16, "H": 0.45, "Mg": 0.02, "N": 0.38}}, "isotopes": {"¹H": {"I": "1/2", "γ/2π_MHz/T": 42.577, "natural_abundance_percent": 99.9885, "tests_on_radicals": {"with s-like spin": {"all_electron_a_in_HSE06_MHz": 1440, "VASP's_error_percent": {"HSE06": 0, "r²SCAN": 1, "PBEsol": 0}}}}, "²⁵Mg": {"I": "5/2", "γ/2π_MHz/T": -2.608, "Q_barn": 0.199, "natural_abundance_percent": 10.0, "tests_on_radicals": {"with s-like spin": {"all_electron_a_in_HSE06_MHz": -177, "VASP's_error_percent": {"HSE06": 0, "r²SCAN": -6, "PBEsol": 0}}, "VASP's_error_in_b_in_HSE06_percent": 1}}, "¹⁴N": {"I": "1", "γ/2π_MHz/T": 3.078, "Q_barn": 0.02044, "natural_abundance_percent": 99.632, "tests_on_radicals": {"with s-like spin": {"all_electron_a_in_HSE06_MHz": 127, "VASP's_error_percent": {"HSE06": 2, "r²SCAN": 13, "PBEsol": 5}}, "with pure p spin": {"all_electron_a_in_HSE06_MHz": 26.2, "VASP's_error_percent": {"HSE06": 6, "r²SCAN": 67, "PBEsol": 22}}, "VASP's_error_in_b_in_HSE06_percent": 3}}, "¹¹B": {"I": "3/2", "γ/2π_MHz/T": 13.663, "Q_barn": 0.04059, "natural_abundance_percent": 80.1, "tests_on_radicals": {"with s-like spin": {"all_electron_a_in_HSE06_MHz": 375, "VASP's_error_percent": {"HSE06": 1, "r²SCAN": 2, "PBEsol": 4}}, "with pure p spin": {"all_electron_a_in_HSE06_MHz": -22.0, "VASP's_error_percent": {"HSE06": 99, "r²SCAN": -81, "PBEsol": 5}}, "VASP's_error_in_b_in_HSE06_percent": 2}}}, "about_the_shells": "No symmetry was imposed on the runs. The approximate point group has those of the crystal's operations that keep the nearby atoms within 0.07 Å (0.2 Å in a flexible network, if its bonds match), and the main spins and their couplings within 15%, in HSE06 or on a mesh if one was run. Spins and tensors are averaged over it, since the supercell and its k-point often have less symmetry than the defect. Where they split like nuclei by more than that, the group found is too low. A shell is the nuclei of one element that lie about as far from the defect's middle and whose principal values match within about 5% of the largest, by symmetry or by chance. Its values are their mean, and its place, neighbours and axis are those of one of them. Only the defect's own atoms, those with the most spin and the most strongly coupled are given, and none that lies nearly as close to the defect's image in the next cell. The values are for one frozen structure, whose spin can be gathered on fewer atoms than ESR finds. A real centre that hops or tunnels between like distortions shows their average, and one on another of the host's sites may differ.", "approximate_point_group": "C3v", "shells": [{"nucleus": "¹H", "count": 1, "role": "the defect's own and the one with the most spin in HSE06", "place_Å": "0.48 0.48 -0.48", "neighbours": "3 B at 1.61 Å, 1 Mg at 1.67 Å and 3 N at 1.83 Å", "spin_on_each_atom": {"HSE06": 0.51, "DD-PBE0": 0.506, "r²SCAN": 0.499, "PBEsol": 0.446}, "spin_in_its_sphere_in_HSE06": {"s": 0.333, "p": 0.003}, "isotropic_a_MHz": {"HSE06": 1333, "DD-PBE0": 1325, "r²SCAN": 1332, "PBEsol": 1137}, "axial_b_MHz": {"HSE06": 1.63, "DD-PBE0": 1.62, "r²SCAN": 1.76, "PBEsol": 1.1}, "principal_values_in_HSE06_MHz": [1337, 1332, 1332]}, {"nucleus": "²⁵Mg", "count": 1, "role": "the defect's own", "place_Å": "-0.48 -0.48 0.48", "from_the_nearest_atom_with_the_most_spin_Å": 1.67, "neighbours": "1 H at 1.67 Å and 4 N at 1.80 to 1.85 Å", "spin_on_each_atom": {"HSE06": 0.015, "DD-PBE0": 0.016, "r²SCAN": 0.015, "PBEsol": 0.018}, "spin_in_its_sphere_in_HSE06": {"s": -0.001, "p": 0.004, "d": 0.015}, "isotropic_a_MHz": {"HSE06": 2.65, "DD-PBE0": 2.5, "r²SCAN": 1.84, "PBEsol": 0.16}, "axial_b_MHz": {"HSE06": -1.57, "DD-PBE0": -1.56, "r²SCAN": -1.55, "PBEsol": -1.34}, "principal_values_in_HSE06_MHz": [4.23, 4.23, -0.49], "axis_of_b_in_HSE06": "0.58 0.58 -0.58", "quadrupole_coupling_eQVzz/h_MHz": {"HSE06": -11.3, "DD-PBE0": -11.3, "r²SCAN": -11.7, "PBEsol": -11.5}, "η_in_HSE06": 0.0}, {"nucleus": "¹⁴N", "count": 3, "place_Å": "2.31 0.46 -0.46", "from_the_nearest_atom_with_the_most_spin_Å": 1.83, "neighbours": "4 B at 1.54 to 1.61 Å", "spin_on_each_atom": {"HSE06": 0.053, "DD-PBE0": 0.053, "r²SCAN": 0.054, "PBEsol": 0.05}, "spin_in_its_sphere_in_HSE06": {"s": 0.008, "p": 0.034}, "isotropic_a_MHz": {"HSE06": 23.9, "DD-PBE0": 23.8, "r²SCAN": 24.9, "PBEsol": 21.7}, "core's_part_of_a_in_HSE06_MHz": -2.33, "axial_b_MHz": {"HSE06": 3.06, "DD-PBE0": 3.05, "r²SCAN": 3.15, "PBEsol": 2.78}, "principal_values_in_HSE06_MHz": [30.0, 21.0, 20.7], "axis_of_b_in_HSE06": "1.00 0.03 -0.03", "quadrupole_coupling_eQVzz/h_MHz": {"HSE06": 0.24, "DD-PBE0": 0.24, "r²SCAN": 0.23, "PBEsol": 0.23}, "η_in_HSE06": 0.41}, {"nucleus": "¹⁴N", "count": 3, "place_Å": "0.61 -1.51 -0.61", "from_the_nearest_atom_with_the_most_spin_Å": 2.0, "neighbours": "3 B at 1.50 to 1.51 Å and 1 Mg at 1.85 Å", "spin_on_each_atom": {"HSE06": 0.048, "DD-PBE0": 0.048, "r²SCAN": 0.049, "PBEsol": 0.049}, "spin_in_its_sphere_in_HSE06": {"s": 0.005, "p": 0.033}, "isotropic_a_MHz": {"HSE06": 15.0, "DD-PBE0": 14.9, "r²SCAN": 15.8, "PBEsol": 12.7}, "core's_part_of_a_in_HSE06_MHz": -2.42, "axial_b_MHz": {"HSE06": 3.0, "DD-PBE0": 3.0, "r²SCAN": 3.11, "PBEsol": 2.87}, "principal_values_in_HSE06_MHz": [21.0, 12.1, 12.0], "axis_of_b_in_HSE06": "-0.16 0.97 0.16", "quadrupole_coupling_eQVzz/h_MHz": {"HSE06": -3.35, "DD-PBE0": -3.35, "r²SCAN": -3.38, "PBEsol": -3.11}, "η_in_HSE06": 0.04}, {"nucleus": "¹⁴N", "count": 3, "place_Å": "-1.35 2.30 -2.30", "from_the_nearest_atom_with_the_most_spin_Å": 3.17, "neighbours": "4 B at 1.54 to 1.57 Å", "spin_on_each_atom": {"HSE06": 0.009, "DD-PBE0": 0.009, "r²SCAN": 0.009, "PBEsol": 0.008}, "spin_in_its_sphere_in_HSE06": {"s": 0.002, "p": 0.006}, "isotropic_a_MHz": {"HSE06": 6.0, "DD-PBE0": 6.04, "r²SCAN": 6.28, "PBEsol": 7.22}, "core's_part_of_a_in_HSE06_MHz": -0.31, "axial_b_MHz": {"HSE06": 0.54, "DD-PBE0": 0.53, "r²SCAN": 0.54, "PBEsol": 0.46}, "principal_values_in_HSE06_MHz": [7.07, 5.48, 5.45], "axis_of_b_in_HSE06": "0.61 -0.56 0.56", "quadrupole_coupling_eQVzz/h_MHz": {"HSE06": -0.53, "DD-PBE0": -0.53, "r²SCAN": -0.53, "PBEsol": -0.51}, "η_in_HSE06": 0.08}, {"nucleus": "¹¹B", "count": 3, "place_Å": "1.39 1.39 0.48", "from_the_nearest_atom_with_the_most_spin_Å": 1.61, "neighbours": "4 N at 1.51 to 1.61 Å and 1 H at 1.61 Å", "spin_on_each_atom": {"HSE06": 0.002, "DD-PBE0": 0.003, "r²SCAN": 0.001, "PBEsol": 0.007}, "spin_in_its_sphere_in_HSE06": {"p": -0.007}, "isotropic_a_MHz": {"HSE06": 2.61, "DD-PBE0": 2.93, "r²SCAN": -0.18, "PBEsol": 6.42}, "core's_part_of_a_in_HSE06_MHz": 1.77, "axial_b_MHz": {"HSE06": 2.2, "DD-PBE0": 2.19, "r²SCAN": 1.9, "PBEsol": 2.2}, "principal_values_in_HSE06_MHz": [7.0, 0.54, 0.28], "axis_of_b_in_HSE06": "0.58 0.58 0.57", "quadrupole_coupling_eQVzz/h_MHz": {"HSE06": -0.68, "DD-PBE0": -0.67, "r²SCAN": -0.67, "PBEsol": -0.62}, "η_in_HSE06": 0.73}, {"nucleus": "¹⁴N", "count": 3, "place_Å": "-1.34 -1.34 -2.27", "from_the_nearest_atom_with_the_most_spin_Å": 3.14, "neighbours": "4 B at 1.56 to 1.59 Å", "spin_on_each_atom": {"HSE06": 0.003, "DD-PBE0": 0.003, "r²SCAN": 0.003, "PBEsol": 0.004}, "spin_in_its_sphere_in_HSE06": {"s": 0.002, "p": 0.001}, "isotropic_a_MHz": {"HSE06": 6.58, "DD-PBE0": 6.7, "r²SCAN": 6.91, "PBEsol": 9.08}, "core's_part_of_a_in_HSE06_MHz": 0.09, "axial_b_MHz": {"HSE06": 0.21, "DD-PBE0": 0.21, "r²SCAN": 0.21, "PBEsol": 0.21}, "principal_values_in_HSE06_MHz": [7.0, 6.39, 6.37], "axis_of_b_in_HSE06": "0.58 0.58 0.57", "quadrupole_coupling_eQVzz/h_MHz": {"HSE06": 0.14, "DD-PBE0": 0.14, "r²SCAN": 0.14, "PBEsol": 0.15}, "η_in_HSE06": 0.94}, {"nucleus": "¹⁴N", "count": 1, "place_Å": "2.27 2.27 -2.27", "from_the_nearest_atom_with_the_most_spin_Å": 3.09, "neighbours": "4 B at 1.56 to 1.57 Å", "spin_on_each_atom": {"HSE06": 0.002, "DD-PBE0": 0.002, "r²SCAN": 0.002, "PBEsol": 0.003}, "spin_in_its_sphere_in_HSE06": {"s": 0.002}, "isotropic_a_MHz": {"HSE06": 5.46, "DD-PBE0": 5.56, "r²SCAN": 5.58, "PBEsol": 7.57}, "core's_part_of_a_in_HSE06_MHz": 0.11, "axial_b_MHz": {"HSE06": 0.18, "DD-PBE0": 0.18, "r²SCAN": 0.18, "PBEsol": 0.17}, "principal_values_in_HSE06_MHz": [5.82, 5.29, 5.29], "axis_of_b_in_HSE06": "0.58 0.58 -0.58", "quadrupole_coupling_eQVzz/h_MHz": {"HSE06": -0.01, "DD-PBE0": -0.01, "r²SCAN": -0.01, "PBEsol": -0.01}}], "agreement_between_methods": {"about": "Each is against HSE06. The overlap is 1 − Σ|s − s′|/Σ(|s| + |s′|) over all atoms, and is 1 where their spins are the same. The counts and the mean are over the shells above that have a principal value of 5 MHz or more in HSE06, and the mean is of the changes' sizes, in the principal value whose axis lies nearest to that of HSE06's largest. DD-PBE0 has nearly HSE06's share of exact exchange in this host, so their agreement is little test.", "DD-PBE0": {"overlap_of_the_atoms'_spins": 1.0, "shells_with_the_same_sign_of_a": "7 of 7", "same_strongest_shell": true, "mean_change_in_the_largest_principal_value_percent": 1}, "r²SCAN": {"overlap_of_the_atoms'_spins": 0.98, "shells_with_the_same_sign_of_a": "6 of 7", "same_strongest_shell": true, "mean_change_in_the_largest_principal_value_percent": 10}, "PBEsol": {"overlap_of_the_atoms'_spins": 0.92, "shells_with_the_same_sign_of_a": "7 of 7", "same_strongest_shell": true, "mean_change_in_the_largest_principal_value_percent": 25}}, "host_crystal": {"space_group": "F-43m", "primitive_cell_Å": ["1.8049 -1.8049 0.0000", "-1.8049 0.0000 -1.8049", "1.8049 1.8049 0.0000"], "supercell_matrix": [[-3, 0, 3], [-3, 0, -3], [-3, -6, -3]], "nearest_image_Å": 10.8}, "run_times": ["a rough start in PBEsol or PBEsol+U, an HSE06 relaxation, and the couplings in HSE06 and then in the three other methods, in VASP (217 atoms): 1,054 s on 16 vCPUs (Intel Xeon)."]}